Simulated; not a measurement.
{"formula": "EuPSe3", "space_group": "P2_1/c", "property": "effective masses", "method": {"name": "r²SCAN+rVV10 without spin–orbit coupling or phonons, as the bare bands' conductivity masses, averaged over each edge's carriers at 300 K", "program": "The DFT code and BoltzTraP2 26.3.1", "known_error": "We have no test on magnets or on bands as narrow as its holes', whose masses depend strongly on the functional, and whose real carriers often hop as small polarons."}, "notes": ["A carrier's mass is the harmonic mean over directions.", "The distance to the next band is the least at one k-point, among the states within 0.1 eV of the edge.", "A density-of-states mass is that of one band with both spins which would hold as many carriers.", "Spin–orbit coupling on its heavy atoms can change the masses markedly.", "The moments are held in their order, which a real crystal may have lost at 300 K. Another order, even of nearly the same energy, can halve or double a heavy mass.", "Values are capped at 50 mₑ. A heavier mass is only rough, and the interpolation's noise can make it far too light.", "r²SCAN+rVV10 puts europium's filled 4f states too high, so the holes here may be theirs where a real crystal's aren't.", "Coordinates of k are in the reciprocal axes of the conventional cell.", "The remaining notes are on the crystal's structure and ground state.", "r²SCAN can make the volume of a compound of divalent Eu 5% too small.", "r²SCAN puts europium's filled 4f states too high, so the real gap may be much wider than r²SCAN's.", "r²SCAN+rVV10 can choose the wrong magnetic order, or give one to a crystal that really has none."], "caution": "Some of these results are doubtful; see the notes after them.", "values": {"electron_mass_mₑ": 1.1, "electron_masses_by_direction_mₑ": {"at 10° from the normal to the bc plane": 0.53, "at 10° from c": 1.9, "along b": 2.8}, "electron_density_of_states_mass_mₑ": 0.94, "effective_density_of_conduction_states_at_300_K_per_cm3": 2.3e+19, "conduction_bottom_at": "zone-boundary point k = (0.5, 0, 0)", "distance_to_the_next_conduction_band_of_its_spin_eV": 0.14, "distance_to_the_conduction_bottom_of_the_other_spin_eV": 0.05, "hole_mass_mₑ": "over 50", "hole_masses_by_direction_mₑ": {"normal to the ab plane": "over 50", "along a": "over 50", "along b": "over 50"}, "hole_density_of_states_mass_mₑ": 36, "effective_density_of_valence_states_at_300_K_per_cm3": 5.5e+21, "valence_top_at": "near k = (0.17, 0, 0.24)", "distance_to_the_next_valence_band_of_its_spin_eV": 0.0, "distance_to_the_valence_top_of_the_other_spin_eV": 1.96}, "structure": {"cell": {"a": 6.888, "b": 7.744, "c": 11.709, "beta": 124.41}, "sites": [["Eu", "4e", 0.2101, 0.1127, 0.2509], ["P", "4e", 0.1273, 0.6057, 0.0642], ["Se", "4e", 0.1036, 0.1928, 0.9438], ["Se", "4e", 0.2824, 0.6973, 0.9546], ["Se", "4e", 0.378, 0.0075, 0.7679]], "relaxed_in": "r²SCAN+rVV10", "starting_structure": "a measured one from the Crystallography Open Database"}, "ground_state": {"method": "r²SCAN+rVV10", "program": "dft", "energy_above_hull_meV_per_atom": 0, "magnetic_order": "ferromagnetic", "kind_of_order_is_decided_in_this_method": false}, "notes_on_the_results": {"notes": ["The valence band comes within 0.02 eV of its top at the zone-boundary point k = (0.5, 0, 0) too.", "Holes, whose edge lies at a point near k = (0.17, 0, 0.24): 150 mₑ normal to the ab plane, 230 along a and 320 along b, with a harmonic mean of 210. Their band comes within 0.02 eV of that edge at the zone-boundary point k = (0.5, 0, 0), where the gap counts as direct. Their density-of-states mass, that of one band with both spins which would hold as many carriers as all their valleys do, is 36.2 mₑ. At the edge's own wavevector, the next band of its spin lies 0.02 eV lower. Among the states within 0.1 eV of the edge, that vertical distance falls to zero. The other spin's edge lies about 1.96 eV lower.", "The gap of these bands, 0.48 eV, is well under HSE06's, 2.15, so their edges may be other states than the real ones, or have other shapes.", "A check of the slopes at some points suggests that the interpolation makes the holes about 9% too heavy.", "The remaining notes are on the crystal's structure and ground state.", "The magnetic order is undecided, since the lowest states are too close to rank with confidence."]}, "run_times": {"this_property": ["r²SCAN+rVV10 single point with band energies, 6 runs (20 atoms, 72 k-points, spin-polarised): from 29 s (bands at 1 k-point) to 5.4 min (bands at 259 k-points) on 16 vCPUs, summing to 14 min.", "BoltzTraP2, band interpolation and Boltzmann transport (20 atoms, 34 bands, 531 irreducible k-points): 11 s on 4 vCPUs (AMD EPYC).", "Together these used 3.8 vCPU-hours."]}}